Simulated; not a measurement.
{"material": "amorphous Hf₂Ta₂O₉ on 4H-SiC", "family": "amorphous insulators on GaN and silicon carbide", "design": {"channel": "4H-SiC", "host": "Hf", "guest": "Ta", "share": 0.5, "nitrogen": 0}, "what": "one periodic stack of amorphous Hf₂Ta₂O₉ and 4H-SiC(0001), with two interfaces", "formula": "Hf14Ta14C120H24O75Si120", "method": "Quenched from the melt with the learned potential PET-MAD, and partly relaxed in r²SCAN with the channel's inner planes held. The barriers use this stack's line-up, HSE06 edges for the channel, and dielectric-dependent PBE0 edges for the vibrating glass. The channel is two mirrored halves, whose backs are capped with hydrogen and face each other across a gap.", "check_against_measurements": {"summary": "Barriers for holes were compared with 18 photoemission values from three groups, mostly of simple oxides on GaN. A change of insulator within one group's values was 0.63 eV off, against 1.03 eV for predicting no change, but among the metal oxides alone it was hardly better than predicting no change. Barriers for electrons failed the same check (1.6 eV off, no better than no change), and oxynitrides, the interface's own dipole and the other properties are unchecked.", "properties": {"barrier for holes": {"bar": "missed, with an error in a change of 0.63 eV, where 0.5 was allowed and predicting no change gives 1.03", "least_change_taken_as_resolved": "0.65 eV"}}, "failed": {"barrier for electrons": "an error in a change of 1.63 eV, against a bar of 0.50 and 1.60 for predicting no change"}}, "caveats": ["The hybrid's gaps of these glasses can miss those of real films by about 2 eV either way. Silica's is 9.9 eV against a measured 8.9 (Afanas'ev and Stesmans, 2000), and MgO's barriers on GaN are 2.3 eV for holes and 0.1 for electrons, against a measured 1.2 and 2.8 (Supardan and colleagues, 2019)."], "caution": "Some of these results are doubtful; see the notes after them.", "against_photoemission": "This very pair wasn't compared. In the check's Al₂Hf₂O₇ on 4H-SiC, the insulator's conduction edge over the channel's valence edge is 0.24 eV below one group's measured value, and the barrier for holes is 1.01 eV above one group's measured value. In the check's HfO₂ on 4H-SiC, the insulator's conduction edge over the channel's valence edge is 0.23 eV above one group's measured value, and the barrier for holes is 0.57 eV above one group's measured value. This design may miss by another amount.", "quench_ps": 13.8, "barriers_ev": {"electrons": 0.909, "holes": 1.832}, "r2scan_gap_at_one_k_point_ev": 2.872, "largest_force_left_ev_angstrom": 0.113, "structure_from_learned_potential": {"lattice_angstrom": [[9.228, 5.328, 0.0], [-9.228, 5.328, 0.0], [0.0, 0.0, 44.954]], "sites_fractional": [["Si", 0.9951, 0.5006, 0.6082], ["Si", 0.1634, 0.834, 0.6086], ["Si", 0.9898, 0.9981, 0.6109], ["Si", 0.1618, 0.3346, 0.6104], ["Si", 0.3258, 0.6648, 0.6099], ["Si", 0.3268, 0.1658, 0.6085], ["Si", 0.4923, 0.4997, 0.6097], ["Si", 0.6621, 0.8346, 0.6094], ["Si", 0.4933, 0.001, 0.61], ["Si", 0.6632, 0.3357, 0.6105], ["Si", 0.8265, 0.6629, 0.6113], ["Si", 0.8276, 0.1638, 0.6092], ["C", 0.1621, 0.6667, 0.595], ["C", 0.3286, 0.0003, 0.5947], ["C", 0.1595, 0.1662, 0.5966], ["C", 0.3273, 0.4996, 0.5954], ["C", 0.4936, 0.8329, 0.5965], ["C", 0.4958, 0.3338, 0.5962], ["C", 0.6619, 0.666, 0.5965], ["C", 0.8278, 0.9995, 0.5947], ["C", 0.662, 0.1672, 0.5965], ["C", 0.8289, 0.4998, 0.5954], ["C", 0.9941, 0.8322, 0.597], ["C", 0.9952, 0.3326, 0.5959], ["Si", 0.1661, 0.6667, 0.5533], ["Si", 0.3327, 1.0, 0.5533], ["Si", 0.165, 0.1665, 0.5541], ["Si", 0.3323, 0.4999, 0.5537], ["Si", 0.4988, 0.8333, 0.554], ["Si", 0.4996, 0.3336, 0.5539], ["Si", 0.6661, 0.6665, 0.5541], ["Si", 0.8326, 0.9999, 0.5534], ["Si", 0.6658, 0.1668, 0.554], ["Si", 0.8324, 0.5001, 0.5536], ["Si", 0.9986, 0.833, 0.5543], ["Si", 0.9993, 0.333, 0.5537], ["C", 0.1667, 0.5, 0.5397], ["C", 0.3333, 0.8333, 0.5397], ["C", 0.1667, 1.0, 0.5397], ["C", 0.3333, 0.3333, 0.5397], ["C", 0.5, 0.6667, 0.5397], ["C", 0.5, 0.1667, 0.5397], ["C", 0.6667, 0.5, 0.5397], ["C", 0.8333, 0.8333, 0.5397], ["C", 0.6667, 1.0, 0.5397], ["C", 0.8333, 0.3333, 0.5397], ["C", 0.0, 0.6667, 0.5397], ["C", 0.0, 0.1667, 0.5397], ["Si", 0.1667, 0.5, 0.4976], ["Si", 0.3333, 0.8333, 0.4976], ["Si", 0.1667, 1.0, 0.4976], ["Si", 0.3333, 0.3333, 0.4976], ["Si", 0.5, 0.6667, 0.4976], ["Si", 0.5, 0.1667, 0.4976], ["Si", 0.6667, 0.5, 0.4976], ["Si", 0.8333, 0.8333, 0.4976], ["Si", 0.6667, 1.0, 0.4976], ["Si", 0.8333, 0.3333, 0.4976], ["Si", 0.0, 0.6667, 0.4976], ["Si", 0.0, 0.1667, 0.4976], ["C", 0.1667, 0.6667, 0.4836], ["C", 0.3333, 0.0, 0.4836], ["C", 0.1667, 0.1667, 0.4836], ["C", 0.3333, 0.5, 0.4836], ["C", 0.5, 0.8333, 0.4836], ["C", 0.5, 0.3333, 0.4836], ["C", 0.6667, 0.6667, 0.4836], ["C", 0.8333, 0.0, 0.4836], ["C", 0.6667, 0.1667, 0.4836], ["C", 0.8333, 0.5, 0.4836], ["C", 0.0, 0.8333, 0.4836], ["C", 0.0, 0.3333, 0.4836], ["Si", 0.1667, 0.6667, 0.4416], ["Si", 0.3333, 0.0, 0.4416], ["Si", 0.1667, 0.1667, 0.4416], ["Si", 0.3333, 0.5, 0.4416], ["Si", 0.5, 0.8333, 0.4416], ["Si", 0.5, 0.3333, 0.4416], ["Si", 0.6667, 0.6667, 0.4416], ["Si", 0.8333, 0.0, 0.4416], ["Si", 0.6667, 0.1667, 0.4416], ["Si", 0.8333, 0.5, 0.4416], ["Si", 0.0, 0.8333, 0.4416], ["Si", 0.0, 0.3333, 0.4416], ["C", 1.0, 0.5, 0.4277], ["C", 0.1667, 0.8333, 0.4277], ["C", 0.0, 0.0, 0.4277], ["C", 0.1667, 0.3333, 0.4277], ["C", 0.3333, 0.6667, 0.4277], ["C", 0.3333, 0.1667, 0.4277], ["C", 0.5, 0.5, 0.4277], ["C", 0.6667, 0.8333, 0.4277], ["C", 0.5, 1.0, 0.4277], ["C", 0.6667, 0.3333, 0.4277], ["C", 0.8333, 0.6667, 0.4277], ["C", 0.8333, 0.1667, 0.4277], ["Si", 1.0, 0.5, 0.3856], ["Si", 0.1667, 0.8333, 0.3856], ["Si", 0.0, 0.0, 0.3856], ["Si", 0.1667, 0.3333, 0.3856], ["Si", 0.3333, 0.6667, 0.3856], ["Si", 0.3333, 0.1667, 0.3856], ["Si", 0.5, 0.5, 0.3856], ["Si", 0.6667, 0.8333, 0.3856], ["Si", 0.5, 1.0, 0.3856], ["Si", 0.6667, 0.3333, 0.3856], ["Si", 0.8333, 0.6667, 0.3856], ["Si", 0.8333, 0.1667, 0.3856], ["C", 0.1667, 0.6667, 0.3715], ["C", 0.3333, 0.0, 0.3715], ["C", 0.1667, 0.1667, 0.3715], ["C", 0.3333, 0.5, 0.3715], ["C", 0.5, 0.8333, 0.3715], ["C", 0.5, 0.3333, 0.3715], ["C", 0.6667, 0.6667, 0.3715], ["C", 0.8333, 0.0, 0.3715], ["C", 0.6667, 0.1667, 0.3715], ["C", 0.8333, 0.5, 0.3715], ["C", 0.0, 0.8333, 0.3715], ["C", 0.0, 0.3333, 0.3715], ["H", 0.1667, 0.6667, 0.3477], ["H", 0.3333, 0.0, 0.3477], ["H", 0.1667, 0.1667, 0.3477], ["H", 0.3333, 0.5, 0.3477], ["H", 0.5, 0.8333, 0.3477], ["H", 0.5, 0.3333, 0.3477], ["H", 0.6667, 0.6667, 0.3477], ["H", 0.8333, 0.0, 0.3477], ["H", 0.6667, 0.1667, 0.3477], ["H", 0.8333, 0.5, 0.3477], ["H", 0.0, 0.8333, 0.3477], ["H", 0.0, 0.3333, 0.3477], ["Si", 0.0005, 0.502, 0.0028], ["Si", 0.1719, 0.8427, 0.0008], ["Si", 0.0009, 0.0043, 0.9992], ["Si", 0.1673, 0.3388, 0.9999], ["Si", 0.3371, 0.6741, 0.0001], ["Si", 0.3397, 0.1779, 0.9982], ["Si", 0.5039, 0.5051, 0.9992], ["Si", 0.6687, 0.8404, 0.9989], ["Si", 0.5046, 0.0079, 0.0001], ["Si", 0.669, 0.3387, 0.0017], ["Si", 0.8455, 0.6718, 0.9971], ["Si", 0.8361, 0.1729, 0.0008], ["C", 0.1688, 0.6716, 0.0143], ["C", 0.3387, 0.0095, 0.0133], ["C", 0.1693, 0.1715, 0.0125], ["C", 0.3362, 0.505, 0.0131], ["C", 0.5033, 0.8396, 0.014], ["C", 0.503, 0.3399, 0.0144], ["C", 0.6736, 0.673, 0.0112], ["C", 0.8347, 0.005, 0.0137], ["C", 0.67, 0.1718, 0.0145], ["C", 0.8352, 0.5047, 0.0146], ["C", 0.0031, 0.8395, 0.0137], ["C", 0.0016, 0.336, 0.015], ["Si", 0.1672, 0.6676, 0.0562], ["Si", 0.3344, 0.0021, 0.0557], ["Si", 0.1673, 0.1673, 0.0553], ["Si", 0.3339, 0.5007, 0.0556], ["Si", 0.5007, 0.8345, 0.0559], ["Si", 0.5001, 0.3343, 0.0561], ["Si", 0.6684, 0.6679, 0.0548], ["Si", 0.8333, 0.0006, 0.0558], ["Si", 0.6671, 0.1671, 0.0563], ["Si", 0.8333, 0.5013, 0.0563], ["Si", 1.0, 0.8342, 0.0557], ["Si", 0.0001, 0.3332, 0.0566], ["C", 0.1667, 0.5, 0.0699], ["C", 0.3333, 0.8333, 0.0699], ["C", 0.1667, 1.0, 0.0699], ["C", 0.3333, 0.3333, 0.0699], ["C", 0.5, 0.6667, 0.0699], ["C", 0.5, 0.1667, 0.0699], ["C", 0.6667, 0.5, 0.0699], ["C", 0.8333, 0.8333, 0.0699], ["C", 0.6667, 1.0, 0.0699], ["C", 0.8333, 0.3333, 0.0699], ["C", 0.0, 0.6667, 0.0699], ["C", 0.0, 0.1667, 0.0699], ["Si", 0.1667, 0.5, 0.112], ["Si", 0.3333, 0.8333, 0.112], ["Si", 0.1667, 1.0, 0.112], ["Si", 0.3333, 0.3333, 0.112], ["Si", 0.5, 0.6667, 0.112], ["Si", 0.5, 0.1667, 0.112], ["Si", 0.6667, 0.5, 0.112], ["Si", 0.8333, 0.8333, 0.112], ["Si", 0.6667, 1.0, 0.112], ["Si", 0.8333, 0.3333, 0.112], ["Si", 0.0, 0.6667, 0.112], ["Si", 0.0, 0.1667, 0.112], ["C", 0.1667, 0.6667, 0.126], ["C", 0.3333, 0.0, 0.126], ["C", 0.1667, 0.1667, 0.126], ["C", 0.3333, 0.5, 0.126], ["C", 0.5, 0.8333, 0.126], ["C", 0.5, 0.3333, 0.126], ["C", 0.6667, 0.6667, 0.126], ["C", 0.8333, 0.0, 0.126], ["C", 0.6667, 0.1667, 0.126], ["C", 0.8333, 0.5, 0.126], ["C", 0.0, 0.8333, 0.126], ["C", 0.0, 0.3333, 0.126], ["Si", 0.1667, 0.6667, 0.168], ["Si", 0.3333, 0.0, 0.168], ["Si", 0.1667, 0.1667, 0.168], ["Si", 0.3333, 0.5, 0.168], ["Si", 0.5, 0.8333, 0.168], ["Si", 0.5, 0.3333, 0.168], ["Si", 0.6667, 0.6667, 0.168], ["Si", 0.8333, 0.0, 0.168], ["Si", 0.6667, 0.1667, 0.168], ["Si", 0.8333, 0.5, 0.168], ["Si", 0.0, 0.8333, 0.168], ["Si", 0.0, 0.3333, 0.168], ["C", 1.0, 0.5, 0.1819], ["C", 0.1667, 0.8333, 0.1819], ["C", 0.0, 0.0, 0.1819], ["C", 0.1667, 0.3333, 0.1819], ["C", 0.3333, 0.6667, 0.1819], ["C", 0.3333, 0.1667, 0.1819], ["C", 0.5, 0.5, 0.1819], ["C", 0.6667, 0.8333, 0.1819], ["C", 0.5, 1.0, 0.1819], ["C", 0.6667, 0.3333, 0.1819], ["C", 0.8333, 0.6667, 0.1819], ["C", 0.8333, 0.1667, 0.1819], ["Si", 1.0, 0.5, 0.224], ["Si", 0.1667, 0.8333, 0.224], ["Si", 0.0, 0.0, 0.224], ["Si", 0.1667, 0.3333, 0.224], ["Si", 0.3333, 0.6667, 0.224], ["Si", 0.3333, 0.1667, 0.224], ["Si", 0.5, 0.5, 0.224], ["Si", 0.6667, 0.8333, 0.224], ["Si", 0.5, 1.0, 0.224], ["Si", 0.6667, 0.3333, 0.224], ["Si", 0.8333, 0.6667, 0.224], ["Si", 0.8333, 0.1667, 0.224], ["C", 0.1667, 0.6667, 0.2381], ["C", 0.3333, 0.0, 0.2381], ["C", 0.1667, 0.1667, 0.2381], ["C", 0.3333, 0.5, 0.2381], ["C", 0.5, 0.8333, 0.2381], ["C", 0.5, 0.3333, 0.2381], ["C", 0.6667, 0.6667, 0.2381], ["C", 0.8333, 0.0, 0.2381], ["C", 0.6667, 0.1667, 0.2381], ["C", 0.8333, 0.5, 0.2381], ["C", 0.0, 0.8333, 0.2381], ["C", 0.0, 0.3333, 0.2381], ["H", 0.1667, 0.6667, 0.2619], ["H", 0.3333, 0.0, 0.2619], ["H", 0.1667, 0.1667, 0.2619], ["H", 0.3333, 0.5, 0.2619], ["H", 0.5, 0.8333, 0.2619], ["H", 0.5, 0.3333, 0.2619], ["H", 0.6667, 0.6667, 0.2619], ["H", 0.8333, 0.0, 0.2619], ["H", 0.6667, 0.1667, 0.2619], ["H", 0.8333, 0.5, 0.2619], ["H", 0.0, 0.8333, 0.2619], ["H", 0.0, 0.3333, 0.2619], ["O", 0.6698, 0.8496, 0.6453], ["O", 0.8821, 0.6675, 0.9617], ["Hf", 0.2145, 0.9899, 0.7818], ["Ta", 0.3431, 0.4916, 0.6766], ["O", 0.6756, 0.3489, 0.8623], ["Hf", 0.1481, 0.205, 0.8815], ["O", 0.1472, 0.3454, 0.9636], ["O", 0.1406, 0.5442, 0.9202], ["O", 0.527, 0.2231, 0.9155], ["O", 0.8392, 0.3482, 0.9175], ["O", 0.8174, 0.6719, 0.8596], ["O", 0.9449, 0.554, 0.825], ["O", 0.3054, 0.6507, 0.6463], ["O", 0.8325, 0.1599, 0.6459], ["Ta", 0.0076, 0.8578, 0.7166], ["O", 0.9959, 0.4927, 0.9661], ["O", 0.467, 0.6614, 0.6956], ["O", 0.6698, 0.3516, 0.6468], ["O", 0.4651, 0.1699, 0.6987], ["O", 0.8662, 0.9803, 0.8058], ["O", 0.2669, 0.5214, 0.8052], ["Hf", 0.8381, 0.9995, 0.9348], ["O", 0.5154, 0.7229, 0.9036], ["Hf", 0.8256, 0.7869, 0.8221], ["Hf", 0.0589, 0.6809, 0.939], ["O", 0.403, 0.3916, 0.7641], ["O", 0.6429, 0.7504, 0.8463], ["O", 0.0211, 0.4557, 0.8666], ["Hf", 0.2288, 0.8952, 0.879], ["O", 0.9939, 0.1953, 0.9114], ["Ta", 0.4699, 0.3597, 0.9316], ["O", 0.3578, 0.2081, 0.9623], ["O", 0.3285, 0.6589, 0.7412], ["O", 0.5214, 0.0215, 0.9632], ["O", 0.8148, 0.641, 0.6473], ["Ta", 0.4605, 0.8226, 0.7178], ["Ta", 0.9666, 0.6456, 0.7859], ["O", 0.1772, 0.8331, 0.6453], ["O", 0.839, 0.183, 0.9629], ["O", 0.6635, 0.0289, 0.9177], ["Ta", 0.7706, 0.4901, 0.6784], ["O", 0.4931, 0.9449, 0.75], ["Hf", 0.4666, 0.8325, 0.9327], ["Hf", 0.6095, 0.132, 0.7724], ["O", 0.41, 0.0671, 0.7986], ["O", 0.322, 0.8443, 0.6946], ["Ta", 0.9518, 0.1025, 0.7729], ["O", 0.7944, 0.1226, 0.7629], ["Hf", 0.9753, 0.3143, 0.6755], ["O", 0.1598, 0.4967, 0.6927], ["O", 0.3143, 0.3243, 0.908], ["O", 0.4446, 0.3227, 0.825], ["Ta", 0.025, 0.3683, 0.9353], ["Ta", 0.4477, 0.302, 0.7334], ["Hf", 0.1519, 0.5755, 0.8347], ["O", 0.6014, 0.2895, 0.7527], ["Ta", 0.5313, 0.214, 0.8367], ["O", 0.9792, 0.9878, 0.7449], ["Hf", 0.147, 0.6674, 0.6733], ["O", 0.0174, 0.7015, 0.8974], ["O", 0.1773, 0.8463, 0.9649], ["O", 0.3396, 0.3564, 0.7024], ["O", 0.3214, 0.1544, 0.6449], ["O", 0.6734, 0.2004, 0.8137], ["O", 0.4792, 0.0115, 0.6462], ["O", 0.3009, 0.1157, 0.7454], ["O", 0.16, 0.3463, 0.6473], ["O", 0.632, 0.4642, 0.7047], ["Hf", 0.2862, 0.3386, 0.8041], ["O", 0.6642, 0.329, 0.9652], ["O", 0.0404, 0.8404, 0.8095], ["O", 0.6672, 0.8586, 0.962], ["O", 0.0709, 0.8039, 0.753], ["O", 0.8364, 0.8308, 0.698], ["O", 0.3486, 0.6925, 0.9641], ["O", 0.0935, 0.3088, 0.7721], ["O", 0.9815, 0.003, 0.9631], ["O", 0.9971, 0.5051, 0.6453], ["O", 0.1316, 0.0184, 0.8774], ["O", 0.9771, 0.6731, 0.6965], ["Ta", 0.3499, 0.0374, 0.6725], ["Ta", 0.8085, 0.9661, 0.6756], ["O", 0.816, 0.8627, 0.9034], ["O", 0.1611, 0.9774, 0.6938], ["O", 0.6099, 0.5166, 0.9055], ["Ta", 0.6633, 0.1964, 0.9349], ["Hf", 0.8722, 0.5146, 0.8699], ["Hf", 0.1676, 0.5282, 0.7658], ["O", 0.1698, 0.6845, 0.793], ["O", 0.8466, 0.3765, 0.6937], ["O", 0.3085, 0.8545, 0.915], ["O", 0.7876, 0.648, 0.7896], ["Ta", 0.6634, 0.6992, 0.8852], ["O", 0.1529, 0.1274, 0.7947], ["O", 0.9666, 0.5058, 0.7601], ["O", 0.4699, 0.4957, 0.6458], ["O", 0.9394, 0.1415, 0.6967], ["O", 0.6472, 0.9411, 0.7003], ["O", 0.5018, 0.4963, 0.9626], ["O", 0.2453, 0.7614, 0.8523], ["O", 0.9638, 0.9925, 0.6465], ["O", 0.4101, 0.0653, 0.8622], ["O", 0.181, 0.3072, 0.8448]]}, "structure_after_r2scan": {"lattice_angstrom": [[9.228, 5.328, 0.0], [-9.228, 5.328, 0.0], [0.0, 0.0, 44.954]], "sites_fractional": [["Si", 0.9964, 0.4972, 0.6083], ["Si", 0.1653, 0.8304, 0.6089], ["Si", 0.9927, 0.9951, 0.6106], ["Si", 0.1641, 0.3313, 0.6101], ["Si", 0.3282, 0.6614, 0.6097], ["Si", 0.3284, 0.162, 0.6087], ["Si", 0.4941, 0.4961, 0.6095], ["Si", 0.6647, 0.8318, 0.6095], ["Si", 0.4956, 0.9977, 0.6097], ["Si", 0.6647, 0.3321, 0.6102], ["Si", 0.8283, 0.6594, 0.6115], ["Si", 0.8295, 0.1607, 0.6092], ["C", 0.1636, 0.6637, 0.5951], ["C", 0.3302, 0.9972, 0.5948], ["C", 0.1618, 0.1633, 0.5966], ["C", 0.3294, 0.4968, 0.5953], ["C", 0.496, 0.8303, 0.5966], ["C", 0.4969, 0.3303, 0.5962], ["C", 0.6636, 0.6632, 0.5967], ["C", 0.8299, 0.9968, 0.5948], ["C", 0.6639, 0.1644, 0.5965], ["C", 0.8303, 0.4968, 0.5954], ["C", 0.9961, 0.8292, 0.5972], ["C", 0.997, 0.33, 0.596], ["Si", 0.1662, 0.6662, 0.5534], ["Si", 0.3328, 0.9994, 0.5533], ["Si", 0.1655, 0.166, 0.554], ["Si", 0.3325, 0.4994, 0.5536], ["Si", 0.4992, 0.8327, 0.554], ["Si", 0.4997, 0.3328, 0.5539], ["Si", 0.6664, 0.666, 0.5542], ["Si", 0.8329, 0.9994, 0.5535], ["Si", 0.6662, 0.1663, 0.554], ["Si", 0.8327, 0.4996, 0.5537], ["Si", 0.9989, 0.8323, 0.5543], ["Si", 0.9996, 0.3326, 0.5537], ["C", 0.1667, 0.5, 0.5397], ["C", 0.3333, 0.8333, 0.5397], ["C", 0.1667, 1.0, 0.5397], ["C", 0.3333, 0.3333, 0.5397], ["C", 0.5, 0.6667, 0.5397], ["C", 0.5, 0.1667, 0.5397], ["C", 0.6667, 0.5, 0.5397], ["C", 0.8333, 0.8333, 0.5397], ["C", 0.6667, 1.0, 0.5397], ["C", 0.8333, 0.3333, 0.5397], ["C", 0.0, 0.6667, 0.5397], ["C", 0.0, 0.1667, 0.5397], ["Si", 0.1667, 0.5, 0.4976], ["Si", 0.3333, 0.8333, 0.4976], ["Si", 0.1667, 1.0, 0.4976], ["Si", 0.3333, 0.3333, 0.4976], ["Si", 0.5, 0.6667, 0.4976], ["Si", 0.5, 0.1667, 0.4976], ["Si", 0.6667, 0.5, 0.4976], ["Si", 0.8333, 0.8333, 0.4976], ["Si", 0.6667, 1.0, 0.4976], ["Si", 0.8333, 0.3333, 0.4976], ["Si", 0.0, 0.6667, 0.4976], ["Si", 0.0, 0.1667, 0.4976], ["C", 0.1667, 0.6667, 0.4836], ["C", 0.3333, 0.0, 0.4836], ["C", 0.1667, 0.1667, 0.4836], ["C", 0.3333, 0.5, 0.4836], ["C", 0.5, 0.8333, 0.4836], ["C", 0.5, 0.3333, 0.4836], ["C", 0.6667, 0.6667, 0.4836], ["C", 0.8333, 0.0, 0.4836], ["C", 0.6667, 0.1667, 0.4836], ["C", 0.8333, 0.5, 0.4836], ["C", 0.0, 0.8333, 0.4836], ["C", 0.0, 0.3333, 0.4836], ["Si", 0.1667, 0.6667, 0.4416], ["Si", 0.3333, 0.0, 0.4416], ["Si", 0.1667, 0.1667, 0.4416], ["Si", 0.3333, 0.5, 0.4416], ["Si", 0.5, 0.8333, 0.4416], ["Si", 0.5, 0.3333, 0.4416], ["Si", 0.6667, 0.6667, 0.4416], ["Si", 0.8333, 0.0, 0.4416], ["Si", 0.6667, 0.1667, 0.4416], ["Si", 0.8333, 0.5, 0.4416], ["Si", 0.0, 0.8333, 0.4416], ["Si", 0.0, 0.3333, 0.4416], ["C", 1.0, 0.5, 0.4277], ["C", 0.1667, 0.8333, 0.4277], ["C", 0.0, 0.0, 0.4277], ["C", 0.1667, 0.3333, 0.4277], ["C", 0.3333, 0.6667, 0.4277], ["C", 0.3333, 0.1667, 0.4277], ["C", 0.5, 0.5, 0.4277], ["C", 0.6667, 0.8333, 0.4277], ["C", 0.5, 1.0, 0.4277], ["C", 0.6667, 0.3333, 0.4277], ["C", 0.8333, 0.6667, 0.4277], ["C", 0.8333, 0.1667, 0.4277], ["Si", 1.0, 0.5, 0.3856], ["Si", 0.1667, 0.8333, 0.3856], ["Si", 0.0, 0.0, 0.3856], ["Si", 0.1667, 0.3333, 0.3856], ["Si", 0.3333, 0.6667, 0.3856], ["Si", 0.3333, 0.1667, 0.3856], ["Si", 0.5, 0.5, 0.3856], ["Si", 0.6667, 0.8333, 0.3856], ["Si", 0.5, 1.0, 0.3856], ["Si", 0.6667, 0.3333, 0.3856], ["Si", 0.8333, 0.6667, 0.3856], ["Si", 0.8333, 0.1667, 0.3856], ["C", 0.1667, 0.6667, 0.3715], ["C", 0.3333, 0.0, 0.3715], ["C", 0.1667, 0.1667, 0.3715], ["C", 0.3333, 0.5, 0.3715], ["C", 0.5, 0.8333, 0.3715], ["C", 0.5, 0.3333, 0.3715], ["C", 0.6667, 0.6667, 0.3715], ["C", 0.8333, 0.0, 0.3715], ["C", 0.6667, 0.1667, 0.3715], ["C", 0.8333, 0.5, 0.3715], ["C", 0.0, 0.8333, 0.3715], ["C", 0.0, 0.3333, 0.3715], ["H", 0.1667, 0.6667, 0.3477], ["H", 0.3333, 0.0, 0.3477], ["H", 0.1667, 0.1667, 0.3477], ["H", 0.3333, 0.5, 0.3477], ["H", 0.5, 0.8333, 0.3477], ["H", 0.5, 0.3333, 0.3477], ["H", 0.6667, 0.6667, 0.3477], ["H", 0.8333, 0.0, 0.3477], ["H", 0.6667, 0.1667, 0.3477], ["H", 0.8333, 0.5, 0.3477], ["H", 0.0, 0.8333, 0.3477], ["H", 0.0, 0.3333, 0.3477], ["Si", 0.0004, 0.4983, 0.0026], ["Si", 0.1719, 0.8391, 0.0005], ["Si", 0.0012, 0.0014, 0.9995], ["Si", 0.1677, 0.3358, 0.0001], ["Si", 0.3377, 0.671, 0.0001], ["Si", 0.3389, 0.1736, 0.9986], ["Si", 0.5036, 0.5014, 0.9992], ["Si", 0.669, 0.8371, 0.9991], ["Si", 0.5051, 0.0045, 0.0], ["Si", 0.6683, 0.3352, 0.0014], ["Si", 0.845, 0.6686, 0.9974], ["Si", 0.8367, 0.1701, 0.0007], ["C", 0.1688, 0.6684, 0.014], ["C", 0.3387, 0.0059, 0.0132], ["C", 0.1693, 0.1689, 0.0128], ["C", 0.3365, 0.5023, 0.0131], ["C", 0.5037, 0.837, 0.0141], ["C", 0.503, 0.3368, 0.0144], ["C", 0.6732, 0.6699, 0.0112], ["C", 0.8349, 0.0025, 0.0137], ["C", 0.6704, 0.1694, 0.0143], ["C", 0.8348, 0.5012, 0.0144], ["C", 0.0036, 0.8368, 0.0137], ["C", 0.002, 0.3335, 0.0151], ["Si", 0.1671, 0.667, 0.0561], ["Si", 0.3343, 0.0013, 0.0556], ["Si", 0.1672, 0.1668, 0.0554], ["Si", 0.3339, 0.5002, 0.0556], ["Si", 0.5008, 0.8341, 0.0559], ["Si", 0.5002, 0.3338, 0.056], ["Si", 0.6683, 0.6672, 0.0548], ["Si", 0.8332, 0.0002, 0.0558], ["Si", 0.6672, 0.1668, 0.0562], ["Si", 0.8331, 0.5005, 0.0562], ["Si", 0.0001, 0.8336, 0.0556], ["Si", 0.0001, 0.3328, 0.0566], ["C", 0.1667, 0.5, 0.0699], ["C", 0.3333, 0.8333, 0.0699], ["C", 0.1667, 1.0, 0.0699], ["C", 0.3333, 0.3333, 0.0699], ["C", 0.5, 0.6667, 0.0699], ["C", 0.5, 0.1667, 0.0699], ["C", 0.6667, 0.5, 0.0699], ["C", 0.8333, 0.8333, 0.0699], ["C", 0.6667, 1.0, 0.0699], ["C", 0.8333, 0.3333, 0.0699], ["C", 0.0, 0.6667, 0.0699], ["C", 0.0, 0.1667, 0.0699], ["Si", 0.1667, 0.5, 0.112], ["Si", 0.3333, 0.8333, 0.112], ["Si", 0.1667, 1.0, 0.112], ["Si", 0.3333, 0.3333, 0.112], ["Si", 0.5, 0.6667, 0.112], ["Si", 0.5, 0.1667, 0.112], ["Si", 0.6667, 0.5, 0.112], ["Si", 0.8333, 0.8333, 0.112], ["Si", 0.6667, 1.0, 0.112], ["Si", 0.8333, 0.3333, 0.112], ["Si", 0.0, 0.6667, 0.112], ["Si", 0.0, 0.1667, 0.112], ["C", 0.1667, 0.6667, 0.126], ["C", 0.3333, 0.0, 0.126], ["C", 0.1667, 0.1667, 0.126], ["C", 0.3333, 0.5, 0.126], ["C", 0.5, 0.8333, 0.126], ["C", 0.5, 0.3333, 0.126], ["C", 0.6667, 0.6667, 0.126], ["C", 0.8333, 0.0, 0.126], ["C", 0.6667, 0.1667, 0.126], ["C", 0.8333, 0.5, 0.126], ["C", 0.0, 0.8333, 0.126], ["C", 0.0, 0.3333, 0.126], ["Si", 0.1667, 0.6667, 0.168], ["Si", 0.3333, 0.0, 0.168], ["Si", 0.1667, 0.1667, 0.168], ["Si", 0.3333, 0.5, 0.168], ["Si", 0.5, 0.8333, 0.168], ["Si", 0.5, 0.3333, 0.168], ["Si", 0.6667, 0.6667, 0.168], ["Si", 0.8333, 0.0, 0.168], ["Si", 0.6667, 0.1667, 0.168], ["Si", 0.8333, 0.5, 0.168], ["Si", 0.0, 0.8333, 0.168], ["Si", 0.0, 0.3333, 0.168], ["C", 1.0, 0.5, 0.1819], ["C", 0.1667, 0.8333, 0.1819], ["C", 0.0, 0.0, 0.1819], ["C", 0.1667, 0.3333, 0.1819], ["C", 0.3333, 0.6667, 0.1819], ["C", 0.3333, 0.1667, 0.1819], ["C", 0.5, 0.5, 0.1819], ["C", 0.6667, 0.8333, 0.1819], ["C", 0.5, 1.0, 0.1819], ["C", 0.6667, 0.3333, 0.1819], ["C", 0.8333, 0.6667, 0.1819], ["C", 0.8333, 0.1667, 0.1819], ["Si", 1.0, 0.5, 0.224], ["Si", 0.1667, 0.8333, 0.224], ["Si", 0.0, 0.0, 0.224], ["Si", 0.1667, 0.3333, 0.224], ["Si", 0.3333, 0.6667, 0.224], ["Si", 0.3333, 0.1667, 0.224], ["Si", 0.5, 0.5, 0.224], ["Si", 0.6667, 0.8333, 0.224], ["Si", 0.5, 1.0, 0.224], ["Si", 0.6667, 0.3333, 0.224], ["Si", 0.8333, 0.6667, 0.224], ["Si", 0.8333, 0.1667, 0.224], ["C", 0.1667, 0.6667, 0.2381], ["C", 0.3333, 0.0, 0.2381], ["C", 0.1667, 0.1667, 0.2381], ["C", 0.3333, 0.5, 0.2381], ["C", 0.5, 0.8333, 0.2381], ["C", 0.5, 0.3333, 0.2381], ["C", 0.6667, 0.6667, 0.2381], ["C", 0.8333, 0.0, 0.2381], ["C", 0.6667, 0.1667, 0.2381], ["C", 0.8333, 0.5, 0.2381], ["C", 0.0, 0.8333, 0.2381], ["C", 0.0, 0.3333, 0.2381], ["H", 0.1667, 0.6667, 0.2619], ["H", 0.3333, 0.0, 0.2619], ["H", 0.1667, 0.1667, 0.2619], ["H", 0.3333, 0.5, 0.2619], ["H", 0.5, 0.8333, 0.2619], ["H", 0.5, 0.3333, 0.2619], ["H", 0.6667, 0.6667, 0.2619], ["H", 0.8333, 0.0, 0.2619], ["H", 0.6667, 0.1667, 0.2619], ["H", 0.8333, 0.5, 0.2619], ["H", 0.0, 0.8333, 0.2619], ["H", 0.0, 0.3333, 0.2619], ["O", 0.6761, 0.8442, 0.6455], ["O", 0.8809, 0.6633, 0.962], ["Hf", 0.2266, 0.9719, 0.782], ["Ta", 0.3457, 0.478, 0.6767], ["O", 0.6851, 0.325, 0.863], ["Hf", 0.1541, 0.1923, 0.8819], ["O", 0.1475, 0.3392, 0.9639], ["O", 0.1473, 0.5375, 0.9212], ["O", 0.5247, 0.2092, 0.9154], ["O", 0.8415, 0.3425, 0.9174], ["O", 0.8259, 0.6502, 0.8607], ["O", 0.9584, 0.5301, 0.8265], ["O", 0.3084, 0.644, 0.6461], ["O", 0.8364, 0.1554, 0.6459], ["Ta", 0.0143, 0.8403, 0.7175], ["O", 0.9942, 0.4852, 0.9658], ["O", 0.4708, 0.6499, 0.6949], ["O", 0.6718, 0.3444, 0.6467], ["O", 0.4676, 0.1576, 0.6984], ["O", 0.8825, 0.9626, 0.8081], ["O", 0.2894, 0.5071, 0.8057], ["Hf", 0.8417, 0.9916, 0.9346], ["O", 0.5276, 0.7133, 0.9044], ["Hf", 0.8407, 0.7665, 0.8234], ["Hf", 0.055, 0.6723, 0.94], ["O", 0.4142, 0.3763, 0.7647], ["O", 0.6577, 0.7363, 0.8472], ["O", 0.0264, 0.4268, 0.8686], ["Hf", 0.235, 0.8736, 0.8784], ["O", 0.9996, 0.1847, 0.9117], ["Ta", 0.4732, 0.3494, 0.9325], ["O", 0.3559, 0.1986, 0.9626], ["O", 0.3422, 0.6473, 0.742], ["O", 0.5253, 0.016, 0.9632], ["O", 0.8193, 0.6356, 0.6475], ["Ta", 0.4683, 0.8112, 0.7175], ["Ta", 0.9823, 0.6247, 0.7872], ["O", 0.1814, 0.8269, 0.6456], ["O", 0.8406, 0.1792, 0.9628], ["O", 0.6681, 0.0222, 0.9176], ["Ta", 0.776, 0.4815, 0.678], ["O", 0.5021, 0.9319, 0.7501], ["Hf", 0.4735, 0.8231, 0.9328], ["Hf", 0.6225, 0.1173, 0.7724], ["O", 0.4228, 0.049, 0.7984], ["O", 0.3295, 0.8341, 0.6947], ["Ta", 0.9644, 0.0845, 0.7751], ["O", 0.806, 0.1023, 0.7648], ["Hf", 0.978, 0.3045, 0.6755], ["O", 0.1646, 0.4865, 0.6926], ["O", 0.3188, 0.3147, 0.9083], ["O", 0.4556, 0.3016, 0.8261], ["Ta", 0.0283, 0.3601, 0.9348], ["Ta", 0.4585, 0.2879, 0.7334], ["Hf", 0.1621, 0.5432, 0.8366], ["O", 0.6114, 0.2734, 0.7523], ["Ta", 0.5418, 0.1911, 0.8369], ["O", 0.9892, 0.9694, 0.7468], ["Hf", 0.1553, 0.6588, 0.6729], ["O", 0.0262, 0.6875, 0.8974], ["O", 0.1779, 0.8394, 0.9645], ["O", 0.3484, 0.3468, 0.7028], ["O", 0.3218, 0.1459, 0.6452], ["O", 0.6868, 0.1855, 0.8135], ["O", 0.4832, 0.0047, 0.646], ["O", 0.3117, 0.102, 0.7463], ["O", 0.1637, 0.34, 0.6472], ["O", 0.6396, 0.4533, 0.7053], ["Hf", 0.3011, 0.3209, 0.8047], ["O", 0.6604, 0.3227, 0.9646], ["O", 0.0561, 0.8199, 0.8113], ["O", 0.6693, 0.8538, 0.9621], ["O", 0.0817, 0.7847, 0.7538], ["O", 0.8476, 0.8233, 0.6984], ["O", 0.3515, 0.6878, 0.9642], ["O", 0.1059, 0.2908, 0.7745], ["O", 0.9829, 0.9983, 0.9634], ["O", 0.9996, 0.4997, 0.6456], ["O", 0.1487, 0.0112, 0.8775], ["O", 0.9818, 0.6603, 0.6967], ["Ta", 0.3516, 0.0267, 0.6718], ["Ta", 0.8177, 0.9566, 0.6758], ["O", 0.8271, 0.852, 0.9044], ["O", 0.166, 0.9632, 0.6951], ["O", 0.6171, 0.504, 0.9066], ["Ta", 0.6642, 0.1874, 0.9348], ["Hf", 0.8809, 0.4913, 0.8708], ["Hf", 0.1874, 0.5132, 0.7671], ["O", 0.1833, 0.6621, 0.7951], ["O", 0.8489, 0.3658, 0.6935], ["O", 0.3204, 0.8501, 0.9147], ["O", 0.8027, 0.6262, 0.7914], ["Ta", 0.6745, 0.6874, 0.8863], ["O", 0.1673, 0.1086, 0.7962], ["O", 0.9843, 0.4874, 0.7612], ["O", 0.4724, 0.4868, 0.6457], ["O", 0.9456, 0.1328, 0.6968], ["O", 0.6547, 0.9293, 0.7005], ["O", 0.5012, 0.4891, 0.9627], ["O", 0.2509, 0.727, 0.855], ["O", 0.9709, 0.9887, 0.6465], ["O", 0.4205, 0.0372, 0.8613], ["O", 0.1919, 0.2995, 0.8453]]}, "definitions": "The barrier for holes is the channel's valence edge less the insulator's, and that for electrons is the insulator's conduction edge less the channel's. By our own rule, the glass's valence edge passes over one filled level for every 20 anions, which in oxides usually puts it 0.2 to 0.7 eV under the highest, and with nitrogen can put it further. Its conduction edge passes over up to as many empty levels that are spread over fewer than ten atoms.", "notes_on_the_results": {"known_limit": "Against 12 measured cases on GaN and SiC, ten of this method's conduction edges were within about 0.8 eV, as often high as low. MgO's was about 3 eV too low, and that of an oxide of Al and Ti 1.5 eV too high. So a change in the barrier for electrons between insulators was no better than predicting none. "}, "run_times": ["r²SCAN and HSE06 on the channel's crystal (8 atoms): 8 s on 16 vCPUs (Intel Xeon).", "melt, quench and vibrations of the glass with PET-MAD, 6 runs (104 atoms): 1,534 to 1,599 s each on 4 vCPUs (AMD EPYC).", "r²SCAN relaxation of the glass in the DFT code, 6 runs (104 atoms): 231 to 659 s each on 16 vCPUs (AMD EPYC, Intel Xeon).", "levels of the glass in the DFT code, once with HSE06 and twice with dielectric-dependent PBE0, 6 runs (104 atoms): 315 to 992 s each on 16 vCPUs (AMD EPYC, Intel Xeon).", "melt and quench of the insulator on the channel with PET-MAD, 10 runs (271 atoms): 1,010 to 1,576 s each on 16 vCPUs (AMD EPYC).", "r²SCAN relaxation of the stack in the DFT code, 10 runs (367 atoms): 183 to 629 s each on 16 vCPUs (AMD EPYC, Intel Xeon)."]}